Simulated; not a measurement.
{"formula": "Ca4Bi2S", "space_group": "I4/mmm", "property": "refractive index and optical absorption", "method": {"name": "r²SCAN with spin–orbit coupling, by independent particles, with the shift that would give HSE06's gap without the coupling, and without excitons, local fields or phonons", "program": "dft", "known_error": "In our tests it missed 15 measured gaps of compounds of Tl, Pb or Bi by 0.4 eV on average, mostly too low, and eight refractive indices were 4% too high."}, "notes": ["Each transition is smeared by 0.1 eV, which limits how well an onset is placed.", "The remaining notes are on the crystal's structure and ground state.", "Without spin–orbit coupling, the gap in r²SCAN+rVV10 of a compound of Pb, Bi or Po can be far wider than the real one, as it is in PbTe and Bi₂Te₃.", "With spin–orbit coupling a gap in r²SCAN+rVV10 is usually too narrow, so it needn't be nearer the real one than the gap without."], "values": {"refractive_index_at_long_wavelengths": 3.29, "electronic_permittivity": 10.8, "refractive_index_at_589_nm": 3.61, "refractive_index_at_589_nm_by_polarisation": {"across c": 3.67, "along c": 3.5}, "birefringence_at_long_wavelengths": 0.265, "birefringence_at_589_nm": 0.166, "abbe_number": null, "onset_of_direct_absorption_at_1_per_μm_eV": 0.84, "onset_above_band_gap_eV": 0.16, "onset_of_direct_absorption_at_10_per_μm_eV": 1.44, "direct_absorption_at_589_nm_per_μm": 24, "efficiency_of_an_ideal_solar_cell_0.5_μm_thick_by_direct_absorption_percent": 20.3}, "structure": {"cell": {"a": 5.158, "c": 16.566}, "sites": [["Ca", "4c", 0, 0.5, 0], ["Ca", "4e", 0, 0, 0.1738], ["Bi", "4e", 0, 0, 0.3641], ["S", "2a", 0, 0, 0]], "relaxed_in": "r²SCAN+rVV10", "starting_structure": "a calculated one from the Alexandria database"}, "ground_state": {"method": "r²SCAN+rVV10", "program": "dft", "energy_above_hull_meV_per_atom": 64, "magnetic_order": "none"}, "notes_on_the_results": {"notes": ["Every transition is moved down by 0.02 eV, which without the coupling would make the least direct gap 1.13 eV, as in HSE06. The coupling narrows r²SCAN's least direct gap by 0.42 eV, to 0.72 eV, which the shift makes 0.70 eV. It narrows r²SCAN's band gap by 0.45 eV, and the same change turns the 1.13 eV in HSE06 into 0.68 eV.", "The polarisations' onsets lie close together: their spread, from where one reaches 1 per μm to where all do, is 0.02 eV.", "Up to 8 eV, the mean ε₂, smoothed, has peaks of 12 at 2.6 eV and 13 at 3.2 eV.", "Light of 589 nm lies above the direct gap, so the index there is the real part of a complex one, which we haven't tested and which can change fast with the wavelength. The mean index doesn't rise from 656 nm to 486, where it is 3.59 and 3.51, so it has no Abbe number.", "Sunlight (AM1.5G) offers 61.0 mA/cm² above the band gap of 0.68 eV, of which a film 500 nm thick on a mirror, with no reflection at its front, absorbs 54.6. With only the radiative loss of a perfect absorber with that gap, a film's efficiency would be 20.3%.", "Without the coupling, by the same functional and shift, absorption would reach 1 per μm at 1.32 eV, which is 0.19 eV above its band gap of 1.13 eV; the spread between polarisations would be 0.11 eV; at 589 nm the absorption would be 23 per μm and the index 3.79; a film's efficiency would be 28.3%."]}, "run_times": {"this_property": ["r²SCAN single point, 2 runs (7 atoms): 7 s (75 k-points) and 11 s (200 k-points) on 4 vCPUs (AMD EPYC).", "r²SCAN single point with band energies, 2 runs (7 atoms, 75 k-points): 11 s (bands at 12 k-points) and 12 s (bands at 49 k-points) on 4 vCPUs (AMD EPYC).", "HSE06 single point with band energies (7 atoms, 64 k-points, bands at 1 k-point): 16 s on 16 vCPUs (AMD EPYC).", "r²SCAN+SOC single point with band energies (7 atoms, 75 k-points, with a search for the band edges over many further k-points): 11 s on 16 vCPUs (AMD EPYC).", "r²SCAN+SOC single point with independent-particle optics (7 atoms, 147 k-points, 9,408-point k-mesh for the optics, 118 empty bands): 14 min on 32 vCPUs (AMD EPYC).", "r²SCAN single point with independent-particle optics (7 atoms, 147 k-points, 9,408-point k-mesh for the optics, 59 empty bands): 2.0 min on 16 vCPUs (AMD EPYC).", "r²SCAN single point with independent-particle optics (7 atoms, 72 k-points, 59 empty bands): 71 s on 4 vCPUs (AMD EPYC).", "Together these used 8.4 vCPU-hours."]}}